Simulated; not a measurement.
{"formula": "SbSCl9", "space_group": "R-3m", "property": "relaxed structure and formation energy", "method": {"name": "r²SCAN+rVV10", "program": "dft", "known_error": "On crystals of molecules or chains in our tests, it missed measured formation enthalpies by 0.07 eV per atom and volumes by 3% on average. Its competing phases and elements may have used any of our builds. Put on one zero, their energies agreed within 0.13 meV per atom in nine of ten, but about one magnetic run in fifty ended in another state."}, "notes": ["A learned potential took the relaxation's first steps, and DFT finished it. No distortion of lower symmetry was looked for, except any that an order of spins or orbitals brings, so the crystal may be unstable against one.", "The values with spin–orbit coupling rest on a further run, with no atom moved. All the others leave it out.", "The hull is built from a list of measured and predicted phases of these elements, in the same method. Most of those were relaxed by a learned potential and then loosely by DFT, which in a few left the potential's cell as it was.", "The cohesive energy is relative to free atoms, and not to free molecules.", "A label such as Sb1 counts that element's sites, in the structure's order.", "The formation energy is relative to rhombohedral Sb, orthorhombic S₈ and Cl₂ molecules.", "In a crystal of molecules, the gap in r²SCAN+rVV10 was typically 35 to 45% narrower than by G₀W₀ in our tests."], "values": {"formation_energy_eV_per_atom": -0.695, "energy_above_hull_meV_per_atom": 0, "cohesive_energy_eV_per_atom": 2.3, "band_gap_eV": 2.1, "gap_is_direct": false, "least_direct_gap_eV": 2.12, "density_g_per_cm3": 2.71, "volume_Å3_per_atom": 26.29, "magnetic_order": "none", "formation_energy_with_spin_orbit_eV_per_atom": -0.692, "band_gap_with_spin_orbit_eV": 2.1, "least_direct_gap_with_spin_orbit_eV": 2.12, "dimensions_of_bonding": 0, "is_polar": false, "nearest_neighbours_Å": {"S–Cl": 2.0, "Sb–Cl": 2.39}, "neighbours": {"Sb1": "6 Cl at 2.40 Å [SbCl₆ octahedron]", "Sb2": "6 Cl at 2.39 Å [SbCl₆ octahedron]", "S": "3 Cl at 2.00 Å", "Cl1": "1 S at 2.00 Å", "Cl2": "1 Sb at 2.40 Å", "Cl3": "1 Sb at 2.39 Å"}, "lowest_mixture_of_other_formulas": [{"formula": "SbCl5", "space_group": "P2_1/c", "share_of_atoms": 0.545, "formation_energy_eV_per_atom": -0.907, "structure_is_from": "the Materials Project"}, {"formula": "SCl4", "space_group": "C2/c", "share_of_atoms": 0.455, "formation_energy_eV_per_atom": -0.347, "structure_is_by_analogy": true}], "energy_above_that_mixture_meV_per_atom": -42}, "structure": {"cell": {"a": 10.504, "c": 18.16}, "sites": [["Sb", "3a", 0, 0, 0], ["Sb", "3b", 0, 0, 0.5], ["S", "6c", 0, 0, 0.2075], ["Cl", "18h", 0.0994, 0.9006, 0.746], ["Cl", "18h", 0.108, 0.892, 0.0754], ["Cl", "18h", 0.1074, 0.8926, 0.4242]], "relaxed_in": "r²SCAN+rVV10", "before_relaxation": {"source": "a calculated one from the Materials Project", "space_group": "R-3m", "cell": {"a": 10.669, "c": 18.467}, "sites": [["Sb", "3a", 0, 0, 0], ["Sb", "3b", 0, 0, 0.5], ["S", "6c", 0, 0, 0.2065], ["Cl", "18h", 0.097, 0.903, 0.7479], ["Cl", "18h", 0.1062, 0.8938, 0.0743], ["Cl", "18h", 0.1057, 0.8943, 0.4254]]}}, "notes_on_the_results": {"notes": ["The strongest bonds, judged by their lengths, form separate SbCl₆ and SCl₃ groups, and the shortest contact between those is S–Cl at 3.10 Å.", "Another structure of this formula, one from the Materials Project in space group C2/m, lies 2 meV per atom above the crystal, which counts as a tie, and its volume is about 8% larger.", "No moments survive from a start with parallel spins.", "The band gap is indirect, from Γ to the zone-boundary point k = (0, 0, 1.5). The least direct gap lies at Γ. Here k is in the reciprocal axes of the conventional cell."]}, "run_times": {"relaxation_and_ground_state": ["r²SCAN+rVV10 single point (22 atoms, 3×3×3 k-mesh, spin-polarised): 11 s on 16 vCPUs (AMD EPYC).", "r²SCAN+rVV10 single point (22 atoms, 3×3×3 k-mesh): 11 s on 4 vCPUs (AMD EPYC).", "r²SCAN+rVV10 relaxation, 2 runs (22 atoms): 7 s (72 k-points, 2 steps) and 13 s (3×3×3 k-mesh, 8 steps) on 16 vCPUs (AMD EPYC).", "r²SCAN+rVV10 single point with band energies, 2 runs (22 atoms, 3×3×3 k-mesh): 9 s (bands at 16 k-points) and 12 s (bands at 27 k-points) on 16 vCPUs (AMD EPYC).", "r²SCAN+rVV10+SOC single point with band energies (22 atoms, 3×3×3 k-mesh, bands at 8 k-points): 15 s on 16 vCPUs (AMD EPYC).", "Together these used 19 vCPU-minutes."]}}